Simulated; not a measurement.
{"formula": "W3MoS8", "space_group": "P-6m2", "property": "Seebeck coefficient against doping and temperature", "of": {"carriers": "electrons"}, "method": {"name": "Boltzmann equation at a constant relaxation time, on r²SCAN's bands with spin–orbit coupling and without rVV10", "program": "The DFT code and BoltzTraP2 26.3.1", "known_error": "In our tests on 18 doped crystals with gaps under 1 eV in r²SCAN, it missed 76 measured coefficients by 24 μV/K in the median, and nine in ten by under 100. Our checks add no k-points between the lines that a note describes, so a value can occasionally be off by several times what they show, above all where many bands cross near an edge, as in a supercell."}, "notes": ["Each mass is that of one parabolic band with as many electrons and the same conductivity or Seebeck coefficient. Those are of the electrons alone, and count the undoped crystal's own among them.", "While one sign of carrier conducts, the coefficient depends on how the relaxation time changes with energy, and not on its length. The second set of values has scattering in proportion to the density of states, which in doped crystals missed measurements by more, nearly always falling short, and sometimes had the wrong sign.", "Doping only moves the Fermi level in the static crystal's bands, which is crude at 10²¹ per cm³. Phonon drag and polarons are left out, and whether the crystal can be so doped or so heated isn't calculated."], "caution": "Some of these results are doubtful; see the notes after them.", "structure": {"cell": {"a": 3.171, "c": 24.954}, "sites": [["W", "1a", 0, 0, 0], ["W", "2h", "1/3", "2/3", 0.2503], ["Mo", "1b", 0, 0, 0.5], ["S", "2g", 0, 0, 0.1876], ["S", "2g", 0, 0, 0.3129], ["S", "2h", "1/3", "2/3", 0.0626], ["S", "2h", "1/3", "2/3", 0.4376]], "relaxed_in": "r²SCAN+rVV10", "starting_structure": "a calculated one from the Alexandria database"}, "values": {"net_doping_per_cm3": [1e+18, 1e+19, 1e+20, 1e+21], "seebeck_coefficient_microvolt_per_K": {"300 K": [-504, -307, -139, -55], "600 K": [-628, -432, -247, -107], "900 K": [-548, -504, -313, -147]}, "seebeck_coefficient_with_scattering_by_density_of_states_microvolt_per_K": {"300 K": [-468, -269, -70, -31], "600 K": [-540, -343, -151, -42], "900 K": [-260, -400, -213, -65]}, "seebeck_coefficient_by_axis_microvolt_per_K": {"a": {"300 K": [-501, -305, -135, -56], "600 K": [-625, -429, -245, -106], "900 K": [-556, -501, -311, -145]}, "c": {"300 K": [-793, -586, -307, -24], "600 K": [-718, -518, -306, -122], "900 K": [-398, -551, -356, null]}}, "conductivity_over_relaxation_time_1e18_per_ohm_m_s": {"300 K": [0.039, 0.39, 3.6, 28], "600 K": [0.033, 0.33, 3.2, 26], "900 K": [0.035, 0.28, 2.8, 24]}, "conductivity_over_relaxation_time_by_axis_1e18_per_ohm_m_s": {"a": {"300 K": [0.058, 0.57, 5.3, 40], "600 K": [0.048, 0.48, 4.6, 37], "900 K": [0.05, 0.41, 4.0, 33]}, "c": {"300 K": [0.00092, 0.01, 0.25, 3.6], "600 K": [0.0032, 0.033, 0.38, 3.9], "900 K": [0.0054, 0.038, 0.39, null]}}, "undoped_seebeck_coefficient_microvolt_per_K": {"600 K": -67, "900 K": -17}, "undoped_seebeck_coefficient_with_scattering_by_density_of_states_microvolt_per_K": {"600 K": 349, "900 K": 329}, "undoped_seebeck_coefficient_by_axis_microvolt_per_K": {"a": {"600 K": -109, "900 K": -46}, "c": {"600 K": 473, "900 K": 302}}, "undoped_conductivity_over_relaxation_time_1e18_per_ohm_m_s": {"600 K": 0.00056, "900 K": 0.021}, "undoped_conductivity_over_relaxation_time_by_axis_1e18_per_ohm_m_s": {"a": {"600 K": 0.00078, "900 K": 0.029}, "c": {"600 K": 0.00012, "900 K": 0.0052}}, "undoped_carriers_of_each_sign_per_cm3": {"600 K": 8600000000000000.0, "900 K": 3.5e+17}, "fermi_level_above_the_conduction_band_bottom_eV": {"300 K": [-0.09, -0.03, 0.05, 0.21], "600 K": [-0.25, -0.13, 0.01, 0.19], "900 K": [-0.42, -0.25, -0.07, 0.16]}, "conductivity_mass_in_electron_masses": {"300 K": [0.72, 0.73, 0.78, 1.0], "600 K": [0.84, 0.85, 0.88, 1.1], "900 K": [0.99, 0.99, 1.0, 1.2]}, "seebeck_mass_in_electron_masses": {"300 K": [1.1, 1.1, 1.2, 1.9], "600 K": [1.4, 1.4, 1.5, 1.9], "900 K": [1.7, 1.7, 1.7, 2.0]}, "highest_power_factor_over_relaxation_time_1e10_W_per_m_K2_s": {"300 K": 11, "600 K": 30, "900 K": 51}, "doping_at_that_power_factor_per_cm3": {"300 K": 4e+20, "600 K": 7e+20, "900 K": 1e+21}, "seebeck_coefficient_at_that_power_factor_microvolt_per_K": {"300 K": -92, "600 K": -127, "900 K": -147}, "with_a_coefficient_of_at_least_100_microvolt_per_K": {"highest_power_factor_over_relaxation_time_1e10_W_per_m_K2_s": {"300 K": 11}, "doping_at_that_power_factor_per_cm3": {"300 K": 3e+20}, "seebeck_coefficient_at_that_power_factor_microvolt_per_K": {"300 K": -100}}, "gap_of_these_bands_eV": 0.93}, "ground_state": {"method": "r²SCAN+rVV10", "program": "dft", "energy_above_hull_meV_per_atom": 0, "magnetic_order": "none"}, "notes_on_the_results": {"notes": ["The undoped crystal's own electrons and holes change the coefficient by 10 μV/K or more up to 10¹⁸ per cm³ at 900 K, and the second set's often at heavier doping and lower temperature too. Those values hang on the gap, and on giving electrons and holes the same relaxation time. r²SCAN usually makes a gap too narrow.", "The bands have a gap of 0.93 eV, against a gap of 0.95 eV without spin–orbit coupling.", "The sums count the calculated bands' states within 1.2 eV of the band edges, with BoltzTraP2's limit on the Fermi function's argument (fd._FD_XMAX) set to 60. For the second set, our script finds the mean squared velocity at each energy in bins of 0.005 meV, on up to eight randomly shifted k-meshes.", "BoltzTraP2 interpolated the bands from 216 k-points that symmetry leaves distinct, and misses further points near the edges by about 1 meV. The crystal's lattice planes lie up to 25.0 Å apart, so each k-point near a band edge was put on a line of 16 across the zone, at right angles to those planes. As a check, the sums were repeated with lines of half as many, and with a Fourier series that is smoother from one line to the next, each time with other random shifts. That changes the given tables of Seebeck coefficients and conductivities by 5% or less, with a coefficient's size taken as at least 86 μV/K and at most 500. Any that it changes by over 5%, or doesn't give, is null, as is an axis's coefficient wherever its conductivity is. So is any mass or power factor that rests on one, or itself changes by over 10%, or whose best doping isn't settled.", "The undoped values hang on the gap, and the coefficient above all on the assumption that electrons and holes have the same relaxation time. At 600 and 900 K the two sets disagree even in its sign, so the bands alone don't settle it. At 600 K they hold only for a perfect crystal, since a real one's defects can outnumber so few carriers. At 300 K so few carriers cross the gap that they aren't given.", "The values without an axis are for grains of all orientations side by side. It can conduct under 5% as well along c as it does at best, so the coefficient there is of little use, and a few carriers of the other sign can set it.", "The highest power factor is sought among the dopings of 10¹⁷ to 10²¹ per cm³ that give the coefficient the carriers' own sign, and leave the Fermi level within 0.5 eV of the gap. At 900 K it is still rising at one of those limits. At 300 K its coefficient is under 100 μV/K in size, so the carriers' own conduction of heat would leave a poor thermoelectric.", "The remaining notes are on the crystal's structure and ground state.", "The crystal's relaxation began in space group P3m1 with 12 atoms in the primitive cell, and ended within 0.03 Å of the higher symmetry of space group P-6m2.", "At its size, the gap in r²SCAN+rVV10 is typically 20 to 40% too narrow, by our tests, and can be under half the real one."]}, "run_times": {"this_property": ["r²SCAN single point, 2 runs (12 atoms): 5 s (49 k-points) and 11 s (288 k-points) on 4 vCPUs (AMD EPYC).", "r²SCAN single point with band energies (12 atoms, 200 k-points, bands at 91 k-points): 14 s on 16 vCPUs (AMD EPYC).", "r²SCAN single point with band energies (12 atoms, 200 k-points, bands at 13 k-points): 11 s on 4 vCPUs (AMD EPYC).", "r²SCAN+SOC single point with band energies, 3 runs (12 atoms, 162 k-points): from 20 s (bands at 38 k-points) to 2.2 min (bands at 169 k-points) on 16 vCPUs, summing to 3.1 min.", "BoltzTraP2, band interpolation and Boltzmann transport, 3 runs (12 atoms, 22 bands): from 23 s (120 irreducible k-points) to 65 s (216 irreducible k-points) on 4 vCPUs (AMD EPYC), summing to 2.4 min.", "Together these used 65 vCPU-minutes."]}}